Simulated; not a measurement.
{"material": "amorphous Hf₅₂Y₄₈ oxide", "nominal_atomic_percent": {"Hf": 18.84, "O": 63.77, "Y": 17.39}, "how_its_cells_were_made": "The learned potential PET-MAD-S 1.6 cooled 6 melts of about 101 atoms (starting temperature 4200 to 4500 K) at 92 to 290 K/ps, with its pressure corrected to DFT's, to 45% of their starting temperature, and then to 300 K in a few ps. VASP, in r²SCAN+rVV10 without spin, then relaxed each glass's atoms and volume at 0 K. Springs kept the hot anions from pairing. So fast a quench leaves more disorder than a real glass has, and the composition may really crystallise or unmix.", "cells": 6, "density": {"method": "The volume that VASP's r²SCAN+rVV10 gave after the learned potential's quench.", "known_error": "It was 4% from the measured density (root mean square) in 45 oxide glasses and dense films.", "g_per_cm3": 7.5}, "thermal_conductivity": {"method": "Calculated by the harmonic theory of Allen and Feldman, in r²SCAN+rVV10 without spin, by our plane-wave PAW DFT code. That relaxed each cell's atoms again at its volume, to 0.003 eV/Å, and found its force constants by perturbation theory, at 500 eV and Γ. They were interpolated to 4×4×4 wavevectors, with the long-ranged forces of the Born charges. A mode's diffusivity sums its couplings to the others by the heat flux, and we gave that sum's delta function a Gaussian's standard deviation of 1 to 1.1 meV, which is four spacings of the lower half of the modes. The modes have Bose–Einstein statistics, and the structure is frozen at every temperature. Anharmonicity, the long free paths of sound waves, any electrons' heat and a film's interfaces are left out.", "known_error": "It usually reads low, and it failed its check on films. For about 55 bulk oxide glasses at room temperature, it gave a median 0.8 of the measured value, and 0.65 to 1.1 for eight in ten. About a quarter of those were measured as diffusivities, which we multiplied by our own heat capacities. For 19 oxide and nitride films the median was 0.8 too, but that range was 0.5 to 1.6, and it predicted the changes between one laboratory's films no better than assuming none. In–Zn and In–Ga–Zn oxides read 0.45 to 0.75, and no oxide of Hf or Zr could be checked. Other temperatures are nearly unchecked, and the cold values can be much lower still, as Si₃N₄'s was at 100 K.", "numerical_tests": "In tests on three to fourteen oxide cells each, other k-points, a higher cutoff or HSE06 moved the value at 300 K by under 2%. Twice the atoms moved Al₂O₃'s by 2%, and SiO₂'s by −1 ± 8%. VASP's force constants, with our own sum, agreed within 3% in two cells.", "cautions": ["Some of these results are doubtful; see the notes after them."], "at_300_k_w_per_m_k": 0.869, "its_standard_error_over_the_cells": 0.01, "by_cell_at_300_k_w_per_m_k": {"1": 0.882, "2": 0.874, "3": 0.887, "4": 0.865, "5": 0.891, "6": 0.817}, "thermal_diffusivity_at_300_k_mm2_per_s": 0.352, "by_temperature_w_per_m_k": {"100 K": 0.442, "150 K": 0.61, "200 K": 0.729, "250 K": 0.812, "300 K": 0.869, "400 K": 0.939, "500 K": 0.976, "600 K": 0.998}, "notes_on_the_results": {"cautions": ["In cell 2, the Bragg reflections are near or over our limit for a glass, so there may be some crystalline order."]}}, "minimum_thermal_conductivity": {"method": "Cahill and Pohl's formula, for comparison, with the speeds of sound from Voigt's averages of VASP's r²SCAN+rVV10 elastic constants. For those a learned potential proposed how the ions follow a strain.", "known_error": "For about 75 oxides and nitrides, the value at 300 K was a median 1.0 times the measured one, and 0.7 to 1.6 for eight in ten. Such cells' Young's moduli average about a fifth under the measured ones, so the speeds are probably a tenth low.", "longitudinal_and_transverse_speeds_km_per_s": [5.01, 2.59], "at_300_k_w_per_m_k": 0.91, "at_high_temperature_w_per_m_k": 1.0}, "thermodynamics": {"method": "Our harmonic sums over the same r²SCAN+rVV10 modes of our DFT code, at constant volume.", "known_error": "They weren't checked against measurements. They leave out anharmonicity, expansion, the glass transition and the configurational entropy.", "heat_capacity_j_per_g_k": {"100 K": 0.141, "150 K": 0.21, "200 K": 0.263, "250 K": 0.302, "300 K": 0.329, "400 K": 0.363, "500 K": 0.381, "600 K": 0.393}, "vibrational_entropy_at_300_k_j_per_k_and_mole_of_atoms": 21.0, "zero_point_energy_mev_per_atom": 63.3}, "vibrations": {"method": "Our sums over the same harmonic r²SCAN+rVV10 modes and Allen–Feldman diffusivities of our DFT code, with the cells pooled. A participation ratio is 1 where all atoms share a mode's energy equally.", "known_error": "They weren't checked against measurements. In four cells of various glasses, VASP's wavenumbers agreed within about 5 cm⁻¹ (root mean square). So small a cell describes the lowest band poorly, and overstates a localised mode's participation ratio.", "columns": ["per cent of the modes", "their mean diffusivity in mm²/s", "per cent of the conductivity at 300 K", "their mean participation ratio at Γ", "per cent of the infrared intensity at Γ, by the Born charges of every cell"], "by_wavenumber_per_cm": {"0 to 50": [1.7, 0.894, 5.4, 0.18, 0.1], "50 to 100": [8.0, 0.505, 14.5, 0.25, 1.0], "100 to 150": [10.9, 0.417, 16.0, 0.27, 2.2], "150 to 200": [9.5, 0.39, 12.6, 0.33, 3.8], "200 to 250": [8.9, 0.319, 9.3, 0.36, 8.5], "250 to 300": [8.0, 0.277, 7.0, 0.38, 14.9], "300 to 350": [7.7, 0.299, 6.8, 0.35, 16.8], "350 to 400": [7.6, 0.311, 6.6, 0.35, 18.3], "400 to 450": [7.6, 0.308, 6.1, 0.33, 11.4], "450 to 500": [7.2, 0.296, 5.1, 0.33, 7.9], "500 to 550": [6.4, 0.278, 3.9, 0.3, 5.2], "550 to 600": [5.0, 0.286, 2.9, 0.28, 4.0], "600 to 650": [4.2, 0.251, 1.9, 0.26, 2.6], "650 to 700": [3.2, 0.223, 1.2, 0.21, 1.5], "700 to 750": [2.8, 0.145, 0.6, 0.16, 1.3], "750 to 800": [1.2, 0.051, 0.1, 0.08, 0.5], "800 to 850": [0.2, 0.021, 0.0, 0.04, 0.1]}}, "dielectric_response": {"method": "Perturbation theory in r²SCAN+rVV10 by our DFT code, on a shifted 2×2×2 mesh, with the ions' part from the harmonic modes at Γ. One soft mode can dominate that part in a cell, so these are medians over every cell.", "known_error": "These weren't themselves checked against measurements. In 356 oxide cells both constants were a median 2% above those of a method in VASP, whose static constant erred by about 25% against measured oxides. That one was 1.6 to 1.8 times too high for five of nine films with much La or Zr, and only 0.4 to 0.6 of the four highest measured constants, those of Nb₂O₅, SrTa₂O₆, LaLuO₃ and a bismuth borate.", "electronic_dielectric_constant": 4.19, "static_dielectric_constant": 20.3, "mean_born_charges_e": {"Hf": 4.81, "O": -2.47, "Y": 3.85}}, "notes_on_the_results": {"remarks": ["1 of the 6 melts showed Bragg peaks at first, and ended amorphous only when cooled again, faster."]}, "run_times": ["r²SCAN+rVV10 relaxation, perturbation theory with a field and Allen–Feldman sums in our DFT code, 6 runs (97 to 102 atoms): 691 to 948 s each on 16 vCPUs (AMD EPYC)."]}